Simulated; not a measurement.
{"formula": "BaSn", "space_group": "Cmcm", "property": "surface energy and work function", "of": {"face": "(1 1 0)", "termination": "Ba, with Sn at 1.45 Å beneath it as cut"}, "method": {"name": "r²SCAN on a slab", "program": "dft", "known_error": "In our r²SCAN tests, work functions were 0.2 eV too low on average and up to 0.7 (37 faces of 16 crystals), and five elements' mean surface energies within 21% of measurement; compounds' are untested."}, "notes": ["The surface stress is rough: in our test on one face of a metal, it went from 0.8 to 1.9 N/m with the mesh and the thickness.", "The cut breaks 18.6 Ba–Sn (3.66 to 3.75 Å) and 12.4 Ba–Ba (4.13 to 4.61 Å) bonds per nm², for the two new faces together.", "The slab is bare and stoichiometric. A learned potential (PET-OMat) chose its cut and starting positions, from which r²SCAN relaxed it. A reconstruction may have been missed, and no other thickness was tried.", "The values leave out spin–orbit coupling."], "values": {"surface_energy_J_per_m2": 0.7, "work_function_eV": 1.56, "tensile_surface_stress_averaged_over_directions_N_per_m": 0.6, "outer_atoms_move_out_from_slab_middle_A": {"Ba": -0.21}}, "structure": {"cell": {"a": 5.374, "b": 12.63, "c": 4.708}, "sites": [["Ba", "4c", 0, 0.1344, 0.25], ["Sn", "4c", 0, 0.4274, 0.25]], "relaxed_in": "r²SCAN", "starting_structure": "a measured one from the Crystallography Open Database", "slab": {"atoms": 12, "thickness_A": 14.8, "surface_cell": {"a": 4.71, "b": 6.86, "gamma": 90.0}}}, "ground_state": {"method": "r²SCAN", "program": "dft", "energy_above_hull_meV_per_atom": 0, "magnetic_order": "none"}, "run_times": {"this_property": ["The learned potential PET-OMat, first guess at the structure, which DFT may not use (4 atoms): 9 s on 4 vCPUs (AMD EPYC).", "The learned potential PET-OMat, screening and relaxations of candidate slabs, 3 runs (at most 112 atoms): from 20 s (1 face) to 56 s (12 faces) on 16 vCPUs (AMD EPYC), summing to 97 s.", "r²SCAN relaxation in a fixed cell, 4 runs (cell with vacuum): from 9 s (12 atoms, 49 k-points, 4 steps) to 57 s (24 atoms, 24 k-points, 4 steps) on 16 vCPUs (AMD EPYC), summing to 98 s.", "r²SCAN single point, 4 runs: from 19 s (4 atoms, 1,452 k-points) to 31 s (8 atoms, 132 k-points, cell with vacuum) on 4 vCPUs (AMD EPYC), summing to 98 s.", "r²SCAN single point, 4 runs: from 17 s (12 atoms, 96 k-points, cell with vacuum) to 97 s (24 atoms, 48 k-points, cell with vacuum) on 16 vCPUs (AMD EPYC), summing to 2.6 min.", "r²SCAN single point with band energies (24 atoms, 48 k-points, bands at 17 k-points, cell with vacuum): 2.4 min on 16 vCPUs (AMD EPYC).", "Together these used 2.3 vCPU-hours.", "These runs were for 4 cuts of its faces together."]}}